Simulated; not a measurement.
{"formula": "LiPuN2", "space_group": "I4_1/amd", "property": "electric field gradients and quadrupole couplings", "method": {"name": "r²SCAN", "program": "dft", "known_error": "In our tests on 74 crystals, none a known magnet or with a U, 83 quadrupole couplings lay typically 10% from the measured ones, but small ones can be far off, and in four salts with nearly degenerate d orbitals Fe's Mössbauer splittings were mostly 1.6 to 3 times too large."}, "notes": ["The gradients are for atoms at rest. Vzz is the tensor's principal value of largest size. A coupling is the size of eQVzz/h, for the isotope's tabulated quadrupole moment Q (Stone, IAEA, INDC(NDS)-0833, 2021).", "Spin–orbit coupling is left out, which can move the gradients at and beside Pu. In our tests it moved some heavy elements' by next to nothing, and Bi's in Bi₂Se₃ by over half.", "The gradients are those of the magnetic state, whose order, uneven filling of the orbitals or slight distortion can give a site a gradient or an asymmetry that the structure's symmetry forbids. Where it makes a site's atoms differ, the largest is given. An NQR line leaves out the hyperfine field of that order, which would split it.", "The remaining notes are on the crystal's structure and ground state.", "A partly filled 5f shell has several states in r²SCAN, and a calculation can end in one that is up to 0.1 eV per atom above the lowest, with another gap and another ranking of the magnetic orders. In our tests, r²SCAN's volumes for metals with moments on plutonium ran from 6% too small to 10% too large.", "The ground state's moments on plutonium are the spins alone, without the orbital moments that spin–orbit coupling brings. The real moments on plutonium, and their order, may be quite different, and in many such metals they vanish.", "DFT can miss strong correlation in the 5f bands of plutonium, so the real states at the Fermi level may be quite different.", "r²SCAN can give a metal moments that are too large, or that the real one lacks, and can choose the wrong order."], "caution": "Some of these results are doubtful; see the notes after them.", "values": {"sites": {"Li": {"Vzz_1e21_V_per_m2": 0.25, "asymmetry": 0.0, "isotope": "7Li", "quadrupole_coupling_size_MHz": 0.238, "highest_NQR_line_MHz": 0.119}, "Pu": {"Vzz_1e21_V_per_m2": null}, "N": {"Vzz_1e21_V_per_m2": -1.56, "asymmetry": 0.13, "Vzz_axis": "at right angles to c (towards a neighbouring Pu)", "isotope": "14N", "quadrupole_coupling_size_MHz": 0.773, "highest_NQR_line_MHz": 0.606}}}, "structure": {"origin_choice": 2, "cell": {"a": 4.309, "c": 11.138}, "sites": [["Li", "4a", 0, 0.75, 0.125], ["Pu", "4b", 0, 0.25, 0.375], ["N", "8e", 0, 0.25, 0.1659]], "relaxed_in": "r²SCAN", "starting_structure": "a calculated one, made by putting other elements into a structure from the Materials Project or the Crystallography Open Database and relaxing it with the learned potential PET-OMat"}, "ground_state": {"method": "r²SCAN", "program": "dft", "energy_above_hull_meV_per_atom": 0, "magnetic_order": "ferromagnetic"}, "notes_on_the_results": {"notes": ["In 10²¹ V/m², Vzz comes out as −2.19 (asymmetry 0.00) at Pu. That isn't given as a value, since the f shell may be partly filled, and this calculation can't be relied on for which of its orbitals are filled.", "Among the atoms of N, Vzz lies along 2 different directions.", "By Löwdin's projections, N's p orbital along the axis of Vzz holds 1.32 electrons, and the two across it 1.35 each on average. These counts move charge from anions to cations, so they compare only between sites with like neighbours, and to about 0.03 electron. In our tests an imbalance of under 0.2 electron followed the gradient poorly.", "At Li, a coarser mesh of k-points may change the gradient by up to a quarter, or by 0.04 × 10²¹ V/m² where it is small.", "The remaining notes are on the crystal's structure and ground state.", "Spin–orbit coupling takes the ground state's density of states at the Fermi level from 0.30 to 0.06 per eV per atom."]}, "run_times": {"this_property": ["r²SCAN single point with electric field gradients, 2 runs (8 atoms, spin-polarised): 37 s (1,944 k-points) and 78 s (4,000 k-points) on 16 vCPUs (Intel Xeon).", "r²SCAN single point (8 atoms, 864 k-points, spin-polarised): 69 s on 4 vCPUs (Intel Xeon).", "Together these used 35 vCPU-minutes."]}}